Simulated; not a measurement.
{"formula": "Tl3CeBr2Cl6", "space_group": "P2/m", "property": "effective masses", "method": {"name": "r²SCAN+rVV10 without spin–orbit coupling or phonons, as the bare bands' conductivity masses, averaged over each edge's carriers at 300 K", "program": "The DFT code and BoltzTraP2 26.3.1"}, "notes": ["A carrier's mass is the harmonic mean over directions.", "The distance to the next band is the least at one k-point, among the states within 0.1 eV of the edge.", "A density-of-states mass gives the effective density of states at 300 K, and can lie under the conductivity mass where a band isn't parabolic.", "Spin–orbit coupling on its heavy atoms can change the masses markedly.", "Values are capped at 50 mₑ. A heavier mass is only rough, and the interpolation's noise can make it far too light.", "Coordinates of k are in the reciprocal axes of the conventional cell."], "caution": "Some of these results are doubtful; see the notes after them.", "values": {"electron_mass_mₑ": "over 50", "electron_masses_by_direction_mₑ": {"along a": "over 50", "along b": "over 50", "along c": "over 50"}, "electron_density_of_states_mass_mₑ": 20, "effective_density_of_conduction_states_at_300_K_per_cm3": 2.2e+21, "conduction_bottom_at": "zone-boundary point k = (0.5, 0, −0.5)", "distance_to_the_next_conduction_band_eV": 0.11, "hole_mass_mₑ": 2.8, "hole_masses_by_direction_mₑ": {"along b": 1.6, "along a": 2.3, "along c": "over 50"}, "hole_density_of_states_mass_mₑ": 2.5, "effective_density_of_valence_states_at_300_K_per_cm3": 1e+20, "valence_top_at": "zone-boundary point k = (0, 0.5, 0.5)", "distance_to_the_next_valence_band_eV": 0.3}, "structure": {"cell": {"a": 6.18, "b": 8.022, "c": 16.165, "beta": 90.36}, "sites": [["Tl", "1a", 0, 0, 0], ["Tl", "1f", 0, 0.5, 0.5], ["Tl", "4o", 0.4366, 0.231, 0.7469], ["Ce", "1e", 0.5, 0.5, 0], ["Ce", "1g", 0.5, 0, 0.5], ["Br", "2m", 0.2025, 0, 0.1363], ["Br", "2n", 0.1418, 0.5, 0.6955], ["Cl", "2m", 0.1998, 0, 0.6146], ["Cl", "2n", 0.2964, 0.5, 0.1394], ["Cl", "4o", 0.25, 0.2642, 0.9342], ["Cl", "4o", 0.3058, 0.2359, 0.4136]], "relaxed_in": "r²SCAN+rVV10", "starting_structure": "a calculated one from the Alexandria database"}, "ground_state": {"method": "r²SCAN+rVV10", "program": "dft", "energy_above_hull_meV_per_atom": 81, "magnetic_order": "none"}, "notes_on_the_results": {"notes": ["The conduction band comes within 0.02 eV of its bottom at the zone-boundary point k = (0, 0.5, 0.5) too.", "Electrons, whose edge lies at the zone-boundary point k = (0.5, 0, −0.5): 1600 mₑ along a, 3900 along b and 72000 along c, with a harmonic mean of 3300. Their band comes within 0.02 eV of that edge at the zone-boundary point k = (0, 0.5, 0.5), where the gap counts as direct. Their density-of-states mass, with all bands and valleys, is 19.9 mₑ. At the edge's own wavevector, the next band lies 0.16 eV higher. Among the states within 0.1 eV of the edge, that vertical distance falls to about 0.11 eV.", "Holes, whose edge lies at the zone-boundary point k = (0, 0.5, 0.5): 1.65 mₑ along b, 2.32 along a and 55 along c, with a harmonic mean of 2.84. Their density-of-states mass, with all bands and valleys, is 2.52 mₑ. At the edge's own wavevector, the next band lies 0.48 eV lower. Among the states within 0.1 eV of the edge, that vertical distance falls to about 0.30 eV.", "The gap of these bands, 0.25 eV, is well under HSE06's, 1.02, so their edges may be other states than the real ones, or have other shapes.", "The conduction band may be cerium's 4f, which r²SCAN misplaces.", "The remaining notes are on the crystal's structure and ground state.", "The crystal's relaxation began in space group C2/m with 12 atoms in the primitive cell, and didn't keep that symmetry.", "In r²SCAN+rVV10, a gap as narrow as this crystal's is often half the real one, or less."], "on_the_method": {"known_error": "We have no test on bands as narrow as its electrons', whose masses depend strongly on the functional, and whose real carriers often hop as small polarons."}}, "run_times": {"this_property": ["r²SCAN+rVV10 single point with band energies, 5 runs (24 atoms, 36 k-points): from 33 s (bands at 26 k-points) to 2.3 min (bands at 320 k-points) on 16 vCPUs (Intel Xeon), summing to 7.0 min.", "BoltzTraP2, band interpolation and Boltzmann transport (24 atoms, 11 bands, 285 irreducible k-points): 3 s on 4 vCPUs (AMD EPYC).", "Together these used 1.9 vCPU-hours."]}}